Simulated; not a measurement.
{"formula": "Ti2Pt2InSb", "space_group": "I-42d", "property": "second-order optical susceptibility", "method": {"name": "r²SCAN perturbation theory to third order, for the electrons at low frequency with the ions held", "program": "The DFT code, with our own scripts for the figures over directions", "known_error": "In our tests on CdTe, ZnGeP₂, GaAs and ZnO, whose gaps in r²SCAN are under 1.5 eV, the largest entries were 1.2, 1.2, 1.35 and 3.2 times those measured with infrared light (ZnO's by Zu et al., arXiv:2304.14532), and a smaller entry was far rougher."}, "notes": ["The response has local fields but no excitons, and keeps r²SCAN's own gap, which is about 0.9 eV on its k-mesh, though a mesh can miss the band edges.", "d is half of χ⁽²⁾, in Voigt's notation with x, y and z along a, b and c. Symmetry, and Kleinman's at low frequency, gives the entries that aren't listed, and all change sign in the inverted crystal.", "A powder's d is Kurtz and Perry's root mean square over orientations, which ignores phase matching. The largest d is a size, without its sign.", "A direction in square brackets is a lattice vector's.", "The values leave out spin–orbit coupling.", "The remaining notes are on the crystal's structure and ground state.", "In an intermetallic compound, boride, carbide or silicide of a transition metal, the gap in r²SCAN can be too wide as well as too narrow.", "With spin–orbit coupling a gap in r²SCAN is usually too narrow, so it needn't be nearer the real one than the gap without."], "structure": {"cell": {"a": 6.185, "c": 12.414}, "sites": [["Ti", "8c", 0, 0, 0.245], ["Pt", "8d", 0.2559, 0.25, 0.125], ["In", "4a", 0, 0, 0], ["Sb", "4b", 0, 0, 0.5]], "relaxed_in": "r²SCAN", "starting_structure": "a calculated one from the Open Quantum Materials Database"}, "values": {"powder_d_pm_per_V": 36.6, "largest_d_with_pump_and_harmonic_polarised_alike_pm_per_V": 50.0, "light_polarised_for_that_d": "along [221]", "d_pm_per_V": {"d14": -43.3}, "refractive_indices_for_light_polarised": {"across c": 4.377, "along c": 4.376}, "miller_ratio_pm_per_V": 0.006}, "ground_state": {"method": "r²SCAN", "program": "dft", "energy_above_hull_meV_per_atom": 0, "magnetic_order": "none"}, "notes_on_the_results": {"notes": ["Miller's ratio is the powder's d over the cube of the mean linear susceptibility. The run bounds its own numerical error at 0.09 pm/V in an entry of d."]}, "run_times": {"this_property": ["r²SCAN DFPT Raman tensors and χ⁽²⁾ with their ground state (12 atoms, 4×4×4 k-mesh, 6×6×6 k-mesh for the density and further k-points of its own for the field's response): 7.1 min on 16 vCPUs (Intel Xeon)."]}}